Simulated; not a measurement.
{"series": "Ions by the loss of X from Co(C4H6)X, in the gas", "what_changes": "the ligand X", "about": "These values are gathered from the members' own records, and the series may have further members that aren't given here. A pair of members is compared in the methods that have both. The methods disagree on it if two put it in opposite orders, each by more than any stated margin, and it's otherwise too close to tell if one is within that margin. Signs are counted likewise. A percentage is null where the mean size is within the margin. Agreement between methods doesn't show that they're right.", "quantities": [{"quantity": "the threshold at 0 K of dissociative attachment, with the electron on what is lost, in eV", "methods_and_checks": ["A threshold is the least energy that an electron has to bring for the parts at rest, with no barrier or resonance calculated, and a negative one means that the step gives out energy. Single points in PySCF, in a triple-zeta basis with diffuse functions (quadruple zeta for CCSD(T)), on ωB97X-D3(BJ) structures, with a shared spin–orbit shift and, unless the value is vertical, zero-point energy. A member may never have been made. Each ion has the lowest form that any start reached. Other isomers weren't searched for, and may lie lower. Thresholds of attachment aren't checked against measurements."], "members": [{"member": "e⁻ + CoCp(C4H6) → Co(C4H6) + Cp⁻ (X = Cp)", "note": "The methods disagree on the spin of Co(C4H6): the doublet is lower in B2GP-PLYP-D3(BJ), by up to 0.02 eV. The relaxed Co(C4H6) is taken as the quartet in every method. The double hybrid lies 1.09 eV outside the other functionals' range for this value. Either side may be wrong, as where one determinant describes a species badly.", "ωB97M-V": 2.07, "PBE0-D3(BJ)": 1.94, "r²SCAN-D4": 2.54, "B2GP-PLYP-D3(BJ)": 3.62}, {"member": "e⁻ + Co(MeCp)(C4H6) → Co(C4H6) + MeCp⁻ (X = MeCp, methylcyclopentadienyl)", "note": "The methods disagree on the spin of Co(C4H6): the doublet is lower in B2GP-PLYP-D3(BJ), by up to 0.02 eV. The relaxed Co(C4H6) is taken as the quartet in every method. The double hybrid lies 1.13 eV outside the other functionals' range for this value. Either side may be wrong, as where one determinant describes a species badly.", "ωB97M-V": 2.24, "PBE0-D3(BJ)": 2.09, "r²SCAN-D4": 2.68, "B2GP-PLYP-D3(BJ)": 3.81}, {"member": "e⁻ + Co(acac)(C4H6) → Co(C4H6) + acac⁻ (X = acac, acetylacetonato)", "note": "The methods disagree on the spin of Co(C4H6): the doublet is lower in B2GP-PLYP-D3(BJ), by up to 0.02 eV. The relaxed Co(C4H6) is taken as the quartet in every method. In ωB97M-V, Co(acac)(C4H6) is a mixture of spins (⟨S²⟩ is 2.17, against 2.00 for a pure triplet), and no energy is corrected for that.", "ωB97M-V": 1.73, "PBE0-D3(BJ)": 1.59, "r²SCAN-D4": 1.79, "B2GP-PLYP-D3(BJ)": 1.64}], "agreement": {"margin": 0.05, "all methods": {"on_each_member's_sign": {"agree": 3, "disagree": 0}, "on_each_pair's_order": {"agree": 3, "disagree": 0}}, "PBE0-D3(BJ) against ωB97M-V": {"on_each_member's_sign": {"agree": 3, "disagree": 0}, "on_each_pair's_order": {"agree": 3, "disagree": 0}, "mean_difference": -0.14, "mean_absolute_difference_as_percent_of_the_mean_size": 7.0, "mean_absolute_difference_in_changes_between_members_as_percent_of_their_mean_size": 3.9}, "r²SCAN-D4 against ωB97M-V": {"on_each_member's_sign": {"agree": 3, "disagree": 0}, "on_each_pair's_order": {"agree": 3, "disagree": 0}, "mean_difference": 0.323, "mean_absolute_difference_as_percent_of_the_mean_size": 16.1, "mean_absolute_difference_in_changes_between_members_as_percent_of_their_mean_size": 80.4}, "B2GP-PLYP-D3(BJ) against ωB97M-V": {"on_each_member's_sign": {"agree": 3, "disagree": 0}, "on_each_pair's_order": {"agree": 3, "disagree": 0}, "mean_difference": 1.01, "mean_absolute_difference_as_percent_of_the_mean_size": 53.1, "mean_absolute_difference_in_changes_between_members_as_percent_of_their_mean_size": 325.5}}}, {"quantity": "the threshold at 0 K of dissociative ionisation, in eV", "methods_and_checks": ["A threshold is the least energy that an electron has to bring for the parts at rest, with no barrier or resonance calculated, and a negative one means that the step gives out energy. Single points in PySCF, in a triple-zeta basis with diffuse functions (quadruple zeta for CCSD(T)), on ωB97X-D3(BJ) structures, with a shared spin–orbit shift and, unless the value is vertical, zero-point energy. A member may never have been made. Each ion has the lowest form that any start reached. Other isomers weren't searched for, and may lie lower. The check that follows covers only the members that are marked as within it. On 16 measured thresholds of dissociative ionisation (of halomethanes, three hydrides and three carbonyls), ωB97M-V is off by a mean of 0.25 eV (2.1%), which passes the limit of 3% that was set beforehand, as do its trends."], "members": [{"member": "e⁻ + CoCp(C4H6) → Co(C4H6)⁺ + Cp + 2 e⁻ (X = Cp)", "ωB97M-V": 9.98, "PBE0-D3(BJ)": 10.06, "r²SCAN-D4": 10.8, "B2GP-PLYP-D3(BJ)": 11.22}, {"member": "e⁻ + Co(MeCp)(C4H6) → Co(C4H6)⁺ + MeCp + 2 e⁻ (X = MeCp, methylcyclopentadienyl)", "ωB97M-V": 9.96, "PBE0-D3(BJ)": 10.02, "r²SCAN-D4": 10.76, "B2GP-PLYP-D3(BJ)": 11.23}, {"member": "e⁻ + Co(acac)(C4H6) → Co(C4H6)⁺ + acac + 2 e⁻ (X = acac, acetylacetonato)", "note": "In ωB97M-V, Co(acac)(C4H6) is a mixture of spins (⟨S²⟩ is 2.17, against 2.00 for a pure triplet), and no energy is corrected for that.", "ωB97M-V": 10.57, "PBE0-D3(BJ)": 10.67, "r²SCAN-D4": 11.08, "B2GP-PLYP-D3(BJ)": 10.21}], "agreement": {"margin": 0.05, "all methods": {"on_each_member's_sign": {"agree": 3, "disagree": 0}, "on_each_pair's_order": {"agree": 0, "disagree": 2, "too_close_to_tell": 1}}, "PBE0-D3(BJ) against ωB97M-V": {"on_each_member's_sign": {"agree": 3, "disagree": 0}, "on_each_pair's_order": {"agree": 2, "disagree": 0, "too_close_to_tell": 1}, "mean_difference": 0.08, "mean_absolute_difference_as_percent_of_the_mean_size": 0.8, "mean_absolute_difference_in_changes_between_members_as_percent_of_their_mean_size": 6.6}, "r²SCAN-D4 against ωB97M-V": {"on_each_member's_sign": {"agree": 3, "disagree": 0}, "on_each_pair's_order": {"agree": 2, "disagree": 0, "too_close_to_tell": 1}, "mean_difference": 0.71, "mean_absolute_difference_as_percent_of_the_mean_size": 7.0, "mean_absolute_difference_in_changes_between_members_as_percent_of_their_mean_size": 50.8}, "B2GP-PLYP-D3(BJ) against ωB97M-V": {"on_each_member's_sign": {"agree": 3, "disagree": 0}, "on_each_pair's_order": {"agree": 0, "disagree": 2, "too_close_to_tell": 1}, "mean_difference": 0.717, "mean_absolute_difference_as_percent_of_the_mean_size": 9.4, "mean_absolute_difference_in_changes_between_members_as_percent_of_their_mean_size": 267.2}}}, {"quantity": "the threshold at 0 K of dissociative attachment, with the electron on what remains, in eV", "methods_and_checks": ["A threshold is the least energy that an electron has to bring for the parts at rest, with no barrier or resonance calculated, and a negative one means that the step gives out energy. Single points in PySCF, in a triple-zeta basis with diffuse functions (quadruple zeta for CCSD(T)), on ωB97X-D3(BJ) structures, with a shared spin–orbit shift and, unless the value is vertical, zero-point energy. A member may never have been made. Each ion has the lowest form that any start reached. Other isomers weren't searched for, and may lie lower. Thresholds of attachment aren't checked against measurements."], "members": [{"member": "e⁻ + CoCp(C4H6) → Co(C4H6)⁻ + Cp (X = Cp)", "note": "The methods disagree on the spin of Co(C4H6)⁻: the quintet is lower in B2GP-PLYP-D3(BJ), by up to 0.07 eV. The relaxed Co(C4H6)⁻ is taken as the triplet in every method. The double hybrid lies 1.26 eV outside the other functionals' range for this value. Either side may be wrong, as where one determinant describes a species badly. Its own record has more doubts.", "ωB97M-V": 3.28, "PBE0-D3(BJ)": 3.2, "r²SCAN-D4": 3.76, "B2GP-PLYP-D3(BJ)": 5.01}, {"member": "e⁻ + Co(MeCp)(C4H6) → Co(C4H6)⁻ + MeCp (X = MeCp, methylcyclopentadienyl)", "note": "The methods disagree on the spin of Co(C4H6)⁻: the quintet is lower in B2GP-PLYP-D3(BJ), by up to 0.07 eV. The relaxed Co(C4H6)⁻ is taken as the triplet in every method. The double hybrid lies 1.30 eV outside the other functionals' range for this value. Either side may be wrong, as where one determinant describes a species badly. Its own record has more doubts.", "ωB97M-V": 3.27, "PBE0-D3(BJ)": 3.17, "r²SCAN-D4": 3.72, "B2GP-PLYP-D3(BJ)": 5.02}, {"member": "e⁻ + Co(acac)(C4H6) → Co(C4H6)⁻ + acac (X = acac, acetylacetonato)", "note": "The methods disagree on the spin of Co(C4H6)⁻: the quintet is lower in B2GP-PLYP-D3(BJ), by up to 0.07 eV. The relaxed Co(C4H6)⁻ is taken as the triplet in every method. In ωB97M-V, Co(acac)(C4H6) is a mixture of spins (⟨S²⟩ is 2.17, against 2.00 for a pure triplet), and no energy is corrected for that. Its own record has more doubts.", "ωB97M-V": 3.87, "PBE0-D3(BJ)": 3.81, "r²SCAN-D4": 4.03, "B2GP-PLYP-D3(BJ)": 4.0}], "agreement": {"margin": 0.05, "all methods": {"on_each_member's_sign": {"agree": 3, "disagree": 0}, "on_each_pair's_order": {"agree": 0, "disagree": 2, "too_close_to_tell": 1}}, "PBE0-D3(BJ) against ωB97M-V": {"on_each_member's_sign": {"agree": 3, "disagree": 0}, "on_each_pair's_order": {"agree": 2, "disagree": 0, "too_close_to_tell": 1}, "mean_difference": -0.08, "mean_absolute_difference_as_percent_of_the_mean_size": 2.3, "mean_absolute_difference_in_changes_between_members_as_percent_of_their_mean_size": 6.7}, "r²SCAN-D4 against ωB97M-V": {"on_each_member's_sign": {"agree": 3, "disagree": 0}, "on_each_pair's_order": {"agree": 2, "disagree": 0, "too_close_to_tell": 1}, "mean_difference": 0.363, "mean_absolute_difference_as_percent_of_the_mean_size": 10.5, "mean_absolute_difference_in_changes_between_members_as_percent_of_their_mean_size": 53.3}, "B2GP-PLYP-D3(BJ) against ωB97M-V": {"on_each_member's_sign": {"agree": 3, "disagree": 0}, "on_each_pair's_order": {"agree": 0, "disagree": 2, "too_close_to_tell": 1}, "mean_difference": 1.2, "mean_absolute_difference_as_percent_of_the_mean_size": 34.6, "mean_absolute_difference_in_changes_between_members_as_percent_of_their_mean_size": 270.0}}}]}